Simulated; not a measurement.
{"formula": "LaNiC2", "space_group": "Amm2", "property": "sound speeds, the Debye temperature, and rough estimates of the thermal conductivity", "method": {"name": "Christoffel's equation for sound, starting from the crystal as relaxed in revPBE", "program": "dft", "run_in": "revPBE", "by_quantity": ["Debye temperature, longitudinal speed of sound, transverse speed of sound: revPBE, from the elastic constants"], "in_general": "The elastic constants, from strained cells in the ground state's own method, give the speeds and the Debye temperature. Cahill's model gives the conductivity of a glass, and Slack's formula a rough one for the crystal, with no scattering calculated and the anharmonicity guessed from Poisson's ratio. In our test on 51 measured crystals, with r²SCAN's elastic constants, Slack's was typically off by a factor of 2.6, either way. The ground state's own program gives the stresses. Our own scripts fit the elastic constants to them, and apply the published formulas."}, "structure": {"cell": {"a": 4.023, "b": 4.59, "c": 6.174}, "sites": [["La", "2a", 0, 0, 0], ["Ni", "2b", 0.5, 0, 0.3872], ["C", "4e", 0.5, 0.1487, 0.6988]], "relaxed_in": "revPBE", "starting_structure": "a calculated one from the Materials Project"}, "values": {"longitudinal_sound_speed_of_a_polycrystal_in_km/s": 5.89, "shear_sound_speed_of_a_polycrystal_in_km/s": 3.38, "Debye_mean_of_the_sound_speeds_in_km/s": 3.72, "highest_sound_speed_in_any_direction_in_km/s": 6.65, "lowest_sound_speed_in_any_direction_in_km/s": 3.05, "acoustic_impedance_of_a_polycrystal_in_MRayl": 38.0, "Debye_temperature_from_the_elastic_constants_in_K": 457, "least_lattice_thermal_conductivity_at_300_K_by_Cahill's_model_in_W/(m_K)": 1.04, "lattice_thermal_conductivity_at_300_K_by_Slack's_formula_in_W/(m_K)": null}, "notes_on_the_results": {"notes": ["Sound, from the elastic constants by the DFT code's revPBE: in a polycrystal 5.89 km/s lengthwise and 3.38 in shear, from a bulk modulus of 126 GPa, a shear modulus of 73.6 GPa and a density of 6.46 g/cm³. Its acoustic impedance is 38.0 MRayl.", "The three waves' speeds in km/s are 5.21, 3.33 and 3.05 along a; 6.59, 3.93 and 3.05 along b; 5.86, 3.93 and 3.33 along c. Over all directions they range from 3.05 to 6.65.", "Debye temperature: 457 K, from a mean speed of 3.72 km/s, which is over the single crystal's directions and weights the slowest waves most.", "Cahill's model gives 1.04 W/(m K) at 300 K for the conductivity that its lattice would have as a glass, which is roughly the least that it could have.", "In revPBE it is a metal, whose electrons carry and scatter heat, so Slack's estimate is left out."]}, "run_times": {"this_calculation": ["revPBE relaxation in a fixed cell for the elastic constants, 6 runs (4 atoms, 6,498 k-points): from 63 s (6 steps) to 2.7 min (7 steps) on 16 vCPUs, summing to 8.9 min."]}}